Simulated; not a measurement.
{"formula": "C4H4Mo2N2O6", "space_group": "Pbca", "property": "band gap", "method": {"name": "HSE06, without phonons or spin–orbit coupling, but for the values that name the coupling", "program": "dft", "known_error": "In our tests on 25 oxides of early transition metals to which it gave 2 to 4 eV, HSE06 missed the measured gap, mostly an edge of absorption, by 0.4 eV on average, and was usually too wide."}, "structure": {"cell": {"a": 7.395, "b": 13.914, "c": 7.64}, "sites": [["Mo", "8c", 0.0527, 0.2265, 0.034], ["C", "8c", 0.0905, 0.5518, 0.8813], ["C", "8c", 0.1216, 0.0459, 0.4011], ["O", "8c", 0.0436, 0.2473, 0.2629], ["O", "8c", 0.0556, 0.1049, 0.0187], ["O", "8c", 0.2052, 0.7454, 0.4999], ["N", "8c", 0.0306, 0.0974, 0.5192], ["H", "8c", 0.1633, 0.594, 0.7852], ["H", "8c", 0.2211, 0.0831, 0.3224]], "relaxed_in": "r²SCAN+rVV10", "starting_structure": "a measured one from the Crystallography Open Database"}, "values": {"band_gap_eV": 2.13, "gap_type": "direct", "valence_top_at": "Γ", "conduction_bottom_at": "Γ", "least_direct_gap_eV": 2.13, "band_gap_with_spin_orbit_eV": 2.13}, "ground_state": {"method": "r²SCAN+rVV10", "program": "dft", "energy_above_hull_meV_per_atom": 180, "band_gap_eV": 1.29, "magnetic_order": "none"}, "notes_on_the_results": {"notes": ["Spin–orbit coupling doesn't change the gap in r²SCAN on this structure, and so is taken not to change HSE06's."]}, "run_times": {"this_property": ["HSE06 single point with band energies (72 atoms, 18 k-points, bands at 1 k-point): 42 s on 32 vCPUs (AMD EPYC).", "r²SCAN single point, 2 runs (72 atoms): 9 s (18 k-points) and 16 s (48 k-points) on 16 vCPUs (AMD EPYC).", "r²SCAN single point with band energies, 2 runs (72 atoms, 18 k-points): 12 s (bands at 4 k-points) and 21 s (bands at 22 k-points) on 16 vCPUs (AMD EPYC).", "r²SCAN+SOC single point with band energies (72 atoms, 18 k-points, with a search for the band edges over many further k-points): 47 s on 16 vCPUs (AMD EPYC).", "Together these used 50 vCPU-minutes.", "Of these, the runs added for a study of the band edges with spin–orbit coupling (methods run: r²SCAN, r²SCAN+SOC) used 28 vCPU-minutes.", "A calculation may also rest on runs that weren't added for it."]}}